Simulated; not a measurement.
{"formula": "K2TaTe3O12", "space_group": "R-3m", "property": "electric field gradients and quadrupole couplings", "method": {"name": "r²SCAN", "program": "dft", "known_error": "In our tests on 74 crystals, 83 quadrupole couplings of various elements lay typically 10% from the measured ones, and within 25% four times in five, though small ones can be far off."}, "notes": ["The gradients are for atoms at rest. Vzz is the tensor's principal value of largest size. A coupling is the size of eQVzz/h, for the isotope's tabulated quadrupole moment Q (Stone, IAEA, INDC(NDS)-0833, 2021). A site's number counts its element's sites in the structure's order.", "Spin–orbit coupling is left out, which can move the gradients at and beside Ta and Te. In our tests it moved some heavy elements' by next to nothing, and Bi's in Bi₂Se₃ by over half."], "caution": "Some of these results are doubtful; see the notes after them.", "structure": {"cell": {"a": 7.279, "c": 17.858}, "sites": [["K", "6c", 0, 0, 0.3724], ["Ta", "3a", 0, 0, 0], ["Te", "9d", 0.5, 0, 0.5], ["O", "18h", 0.13, 0.87, 0.9382], ["O", "18h", 0.1306, 0.8694, 0.19]], "relaxed_in": "r²SCAN", "starting_structure": "a calculated one from the Alexandria database"}, "values": {"sites": {"K": {"Vzz_1e21_V_per_m2": -0.12, "asymmetry": 0.0, "Vzz_axis": "along c", "isotope": "39K", "quadrupole_coupling_size_MHz": 0.173, "highest_NQR_line_MHz": 0.087}, "Ta": {"Vzz_1e21_V_per_m2": -6.67, "asymmetry": 0.0, "isotope": "181Ta", "quadrupole_coupling_size_MHz": 512, "highest_NQR_line_MHz": 110}, "Te": {"Vzz_1e21_V_per_m2": -9.1, "asymmetry": 0.5}, "O1": {"Vzz_1e21_V_per_m2": 10.9, "asymmetry": 0.14, "isotope": "17O", "quadrupole_coupling_size_MHz": 6.74, "highest_NQR_line_MHz": 2.02}, "O2": {"Vzz_1e21_V_per_m2": 14.9, "asymmetry": 0.49, "isotope": "17O", "quadrupole_coupling_size_MHz": 9.24, "highest_NQR_line_MHz": 2.66}}}, "ground_state": {"method": "r²SCAN", "program": "dft", "energy_above_hull_meV_per_atom": 26, "magnetic_order": "none"}, "notes_on_the_results": {"notes": ["At Ta, Te, O1 and O2, a coarser mesh of k-points may change the gradient by up to a quarter, or by 0.04 × 10²¹ V/m² where it is small.", "The remaining notes are on the crystal's structure and ground state.", "The ground state's Fermi level lies about 1.2 eV above a gap of about 1.8 eV, with 1 electron between them for every 18 atoms.", "By the formula's charges, its Te has a partly filled s shell, so in the real crystal those ions may split into two valences and open a gap. In our tests BaBiO₃, SrBiO₃ and BiO₂ were metals with one Bi site, but had gaps in lower forms with two."]}, "run_times": {"this_property": ["r²SCAN single point with electric field gradients, 2 runs (18 atoms): 9 s (7×7×7 k-mesh) and 10 s (9×9×9 k-mesh) on 16 vCPUs (AMD EPYC)."]}}